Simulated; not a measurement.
{"formula": "Cu2SO4", "space_group": "Fddd", "property": "vacancy", "of": {"defect": "Cu vacancy", "charge": 0}, "method": {"name": "r²SCAN+rVV10 supercell, relaxed in a fixed cell", "program": "dft", "known_error": "In 25 pure metals the vacancy's energy was 0.3 eV from the measured one on average and up to 1.1 eV off, and five vacancies other than O's in compounds with a gap were 0.2 to 1.1 eV too low; no alloy or metallic compound was checked, and of magnetic compounds only two oxides, whose O vacancies were 0.3 and 0.9 eV too high."}, "notes": ["It is in a supercell of 84 atoms that repeats every 10.0 Å.", "Only the neutral defect was calculated, though in a crystal with a gap a charged one may cost less.", "The remaining notes are on the crystal's structure and ground state.", "r²SCAN binds monovalent Cu in oxides too weakly against divalent Cu and the metal, by about 0.1 eV for each Cu atom in our test against measurement. So it makes Cu₂O unstable against CuO and Cu, though the real one is stable.", "r²SCAN+rVV10 puts Cu's and Ag's filled d levels too high, so such a compound's gap is typically 0.8 to 1.5 eV too narrow, and can close."], "caution": "Some of these results are doubtful; see the notes after them.", "structure": {"origin_choice": 2, "cell": {"a": 4.298, "b": 10.918, "c": 14.479}, "sites": [["Cu", "16g", 0.125, 0.125, 0.4303], ["S", "8a", 0.125, 0.125, 0.125], ["O", "32h", 0.0709, 0.2971, 0.4355]], "relaxed_in": "r²SCAN+rVV10", "starting_structure": "a calculated one from the Materials Project"}, "values": {"formation_energy_with_its_atom_put_in_its_element_eV": -0.23, "the_same_with_no_atom_moved_eV": 0.1, "element_as": "fcc Cu (space group Fm-3m)", "change_of_net_moment_muB": 1.0}, "ground_state": {"method": "r²SCAN+rVV10", "program": "dft", "energy_above_hull_meV_per_atom": 86, "magnetic_order": "none"}, "notes_on_the_results": {"notes": ["Since its energy is below zero, the perfect crystal would give up some Cu to the element.", "Relaxing moves the nearest atoms: 2 O by 0.06 Å outwards.", "The crystal's gap in r²SCAN+rVV10 is 1.56 eV, and the vacancy leaves 1.0 holes in the valence band or near it.", "Many real oxides, nitrides and halides trap a hole on one or two anions beside a cation's vacancy, and a functional without exact exchange tends to spread it. So such a vacancy's empty levels may lie much deeper in the gap, and nothing here shows that it is a shallow acceptor.", "A learned potential (PET-OMat) gave DFT its first guess. It also pushed the atoms around this vacancy to look for other minima, and the lowest that it reached in that way led DFT to a higher form. A further starting structure for DFT had a new bond between two of the vacancy's anions. That gave no clearly lower form. Also relaxed: the same site from a pushed guess, 0.15 eV higher (its largest move is Cu's 1.94 Å and its shortest new contact is Cu–O at 1.90 Å)."]}, "run_times": {"this_property": ["The learned potential PET-OMat, relaxations of a supercell with a vacancy (83 atoms, 1 defect position): 3.1 min on 16 vCPUs (AMD EPYC).", "r²SCAN+rVV10 relaxation in a fixed cell, 7 runs (9 k-points): from 57 s (83 atoms, 5 steps) to 2.5 min (83 atoms, 11 steps) on 16 vCPUs (Intel Xeon), summing to 10 min.", "r²SCAN+rVV10 single point, 8 runs (83 atoms, spin-polarised): from 57 s to 2.3 min (both of those: 9 k-points) on 16 vCPUs (Intel Xeon), summing to 13 min.", "r²SCAN+rVV10 single point, 2 runs (14 atoms): 20 s (108 k-points) and 25 s (54 k-points) on 4 vCPUs (Intel Xeon).", "Together these used 7.0 vCPU-hours.", "Its runs, timed or not, include those on the perfect crystal, but not any shared ones behind its element's energy."]}}